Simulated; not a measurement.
{"formula": "Pd2VSe6", "space_group": "C2/m", "property": "orbital make-up of the electronic states", "method": {"name": "r²SCAN+rVV10, with Löwdin's projections of the states", "program": "our DFT code", "known_error": "In our tests on 61 crystals, our DFT code and VASP agreed within 0.05 eV on a centre and 1 point on a share nine times in ten, but another choice of orbitals often changes a share by 10 to 60% of itself, and typically moves a centre by 0.1 eV, or by 0.3 for an early metal's d and 0.7 for a metal's p."}, "notes": ["Our DFT code projects the states on free atoms' orbitals, made orthogonal by Löwdin's method, and our own script averages over energy, so counts and shares are approximate.", "A shell's centre is the mean energy of the middle 80% of its filled states, over all its element's atoms, and its marks are the means around their 10% and 90% points. Its count includes its share of the bonds, so a formally empty shell has one too.", "Energies are from the Fermi level, and states are counted down to −12 eV, or −17 for V 3d and Se 4p. A shell may have gaps between its marks, so its centre is a mean and needn't be a level. Weight in a distant band can pull a mark far out, and the centre too.", "Densities of states are of both spins, and are converged to about 5%, except beside narrow peaks and in dips. Those at the Fermi level are averaged over about 0.1 eV, so beside a steep edge they take in its tail.", "The rest of the states lies in shells that aren't named, such as most elements' outer s, or in no orbital, as between the atoms. Most metals' empty p shells aren't projected on, so their neighbours' counts and shares take in part of that weight.", "These states are calculated without spin–orbit coupling, which would split Se 4p.", "The remaining notes are on the crystal's structure and ground state.", "Without a U, r²SCAN+rVV10 can turn an insulating sulfide or selenide with moments into a metal, as r²SCAN did GaV₄S₈ in our tests, though most such metals had no gap in HSE06 either.", "r²SCAN+rVV10 can give a metal moments that are too large, or that the real one lacks, and can choose the wrong order."], "caution": "The crystal's structure or ground state is in some doubt; see the notes after the results.", "structure": {"cell": {"a": 12.4, "b": 3.643, "c": 8.234, "beta": 98.16}, "sites": [["Pd", "4i", 0.332, 0, 0.6713], ["V", "2a", 0, 0, 0], ["Se", "4i", 0.1395, 0, 0.5265], ["Se", "4i", 0.1975, 0, 0.1289], ["Se", "4i", 0.4703, 0, 0.2014]], "relaxed_in": "r²SCAN+rVV10", "starting_structure": "a calculated one from the Alexandria database"}, "values": {"filled_shells": {"Pd 4d": {"electrons_per_atom": 8.7, "centre_eV": -3.97, "lower_mark_eV": -5.5, "upper_mark_eV": -2.0}, "V 3d": {"electrons_per_atom": 3.7, "centre_eV": -1.82, "lower_mark_eV": -5.0, "upper_mark_eV": -0.2}, "Se 4p": {"electrons_per_atom": 4.3, "centre_eV": -3.13, "lower_mark_eV": -5.6, "upper_mark_eV": -0.8}}, "states_at_the_fermi_level_per_eV_per_atom": 0.37, "mean_states_per_eV_per_atom_in_ranges_from_the_fermi_level": {"−1.5 to 0 eV": 0.62, "−0.3 to 0 eV": 0.49, "0 to 0.3 eV": 0.28, "0 to 1.5 eV": 0.53}, "shares_at_the_fermi_level_percent": {"Se 4p": 53, "V 3d": 37, "Pd 4d": 6, "the rest": 4}, "states_at_the_fermi_level_per_eV_per_atom_of_its_element": {"Pd 4d": 0.1, "V 3d": 1.26, "Se 4p": 0.3}}, "ground_state": {"method": "r²SCAN+rVV10", "program": "our DFT code", "energy_above_hull_meV_per_atom": 41, "magnetic_order": "ferromagnetic", "kind_of_order_is_decided_in_this_method": false}, "notes_on_the_results": {"notes": ["Within 1.5 eV of the Fermi level the density of states, per eV and atom and averaged over about 0.1 eV, is highest (0.79) at the lower end of that range. Within 1.5 eV of the Fermi level it is lowest (0.20) at +0.35 eV.", "The remaining notes are on the crystal's structure and ground state.", "The magnetic order is undecided, since the lowest states are too close to rank with confidence."]}, "run_times": {"this_property": ["Our DFT code, r²SCAN+rVV10 single point with density of states, 2 runs (9 atoms, 2,888-point k-mesh for the density of states, spin-polarised): 90 s (500 k-points) and 6.4 min (1,575 k-points) on 16 vCPUs."]}}